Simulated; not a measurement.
{"material": "amorphous Sc₂O₃ on InSb", "family": "amorphous insulators on silicon, germanium and other cubic channels", "design": {"channel": "InSb", "host": "Sc", "guest": null, "share": 0.2, "nitrogen": 0}, "what": "band alignment of amorphous Sc₂O₃ and InSb(001), as the mean of 10 stacks", "method": "A stack is periodic, with two abrupt interfaces on InSb(001), and has no native oxide, interlayer or hydrogen. No fixed charge is added. Both of the channel's faces end in In. The insulator has just enough extra anions to take the electrons of the faces' cut bonds. The insulator was melted and quenched between the faces by the learned potential PET-MAD, with every mass set to 25 u, under restraints that keep the channel whole, its back bonds free of anions, the anions apart and the film unpolarised. Then r²SCAN relaxed it for up to about eight steps at one k-point, with the channel's inner planes held, and lined up the two sides by the potentials at their atoms. The insulator's edges are medians over 5 cells of the glass alone, which PET-MAD quenched and r²SCAN relaxed. They are from PBE0 with 1/ε∞ of exact exchange, in one snapshot of PET-MAD's zero-point and 300 K vibrations. The channel's edges are HSE06's at r²SCAN's lattice, with the valence edge raised as spin–orbit coupling raises r²SCAN's. The code is our DFT code, but for the channel's lattice and spin–orbit shift and the glass's ε∞, which are VASP's. VASP is version 6.6.1, in our patched build r9 for the channel, and our patched build r10 for the permittivity. Stacks and cells of the glass are tested by their structures, with limits of our own, and those that fail are left out of the means. A stack fails if no chain of bonds leads through its insulator, if it holds a molecule of N₂, or if it partly crystallised. A cell of the glass fails for either of the last two reasons, and also counts as partly crystallised if neighbouring cations' bond-order vectors q₆ overlap by over 0.5 on average. One with a bond between two anions is also run in r²SCAN on 2×2×2 k-points, and fails unless it has a gap of at least 0.5 eV there. Any that fail several tests are counted under only one. The method's own check against measurements was made without these tests. In 1 of the 5 cells of the glass that count, the conduction edge passes over a different number of empty levels in the snapshot than at rest, so its shift with the vibrations is partly a change of level. PET-MAD gives forces in two ways, as the gradient of its energy and by a quicker direct prediction, which needn't agree with it. The glass alone was quenched with the gradient. The stacks, and the glasses in the method's own check against measurements, were quenched with the direct forces. On average, the middles of the stacks' films are 88% as dense as the glass. The optical permittivity is from r²SCAN in VASP.", "check_against_measurements": {"summary": "This method failed its check, against internal photoemission from one group on 12 channels and photoemission from seven groups on silicon. Between channels, a change in the insulator's conduction edge over the channel's valence edge was 0.68 eV off (root mean square), where 0.5 was allowed and predicting no change gives 0.70. A change of insulator was 0.69 eV off for electrons, against 0.64, and 0.87 for holes, against 0.92. Without silica, both were about twice as far off as predicting no change. Against internal photoemission, the conduction edges of insulators other than silica lay 0.5 eV too low on silicon, on average, and 0.5 eV too high on germanium. Barriers for holes were 0.7 eV too high on average, and Al₂O₃'s and HfO₂'s on silicon 0.9 to 2.3 eV too high. Nine of the alloy channels weren't compared, SiGe among them. The channel's gap, which the barrier for electrons subtracts, is unchecked, as are the density, the permittivity and the bonds.", "properties": {}}, "caveats": ["The potential feels no long-range field, and it sets where the ions near the interface end up, and so the interface's dipole. Melting eight pairs again in r²SCAN moved their mean barriers by up to 0.7 eV, and the standard errors leave that out.", "A stack has a gap if r²SCAN gives it over 0.3 eV at its one k-point. The others are averaged in, and the mean is unsound if they are the majority.", "By our own rule, a cell is partly crystallised if its cations' strongest Bragg peak is over half a perfect crystal's. Glassy ones have 0.15 to 0.4 of it, and some lie between.", "The hybrid's gaps of these glasses can miss those of real films by about 2 eV either way. Silica's is 9.9 eV against a measured 8.9 (Afanas'ev and Stesmans, 2000)."], "caution": "Some of these results are doubtful; see the notes after them.", "percent_of_stacks_with_a_gap": 90.0, "channel_gap_ev": 0.017, "values": {"electron_barrier_ev": 3.361, "hole_barrier_ev": 2.424, "insulator_gap_ev": 5.801, "density_g_cm3": 3.718, "optical_permittivity": 4.258}, "standard_errors_of_sampling": {"electron_barrier_ev": 0.135, "hole_barrier_ev": 0.107, "insulator_gap_ev": 0.154, "density_g_cm3": 0.042, "optical_permittivity": 0.049}, "standard_deviation_between_stacks_ev": 0.269, "with_the_glass_edges_from": {"r2scan": {"electron_barrier_ev": 2.776, "hole_barrier_ev": 1.527}, "hse06": {"electron_barrier_ev": 3.272, "hole_barrier_ev": 2.194}, "dielectric_dependent_pbe0_at_rest": {"electron_barrier_ev": 3.596, "hole_barrier_ev": 2.518}}, "tests_of_the_structures": {"stacks": {"calculated": 10, "passed": 10}, "cells_of_the_glass": {"calculated": 6, "passed": 5, "partly_crystallised": 1}}, "definitions": "The barrier for holes is the channel's valence edge less the insulator's, and that for electrons is the insulator's conduction edge less the channel's. By our own rule, the glass's valence edge passes over one filled level for every 20 anions, which in oxides usually puts it 0.2 to 0.7 eV under the highest, and with nitrogen can put it further. Its conduction edge passes over up to as many empty levels that are spread over fewer than ten atoms.", "notes_on_the_results": {"caveats": ["The channel has next to no gap in this calculation, and any that the real one has would lower the barrier for electrons."]}, "run_times": ["r²SCAN and HSE06 on the channel's crystal in our DFT code (8 atoms): 59 s on 16 vCPUs (AMD EPYC).", "melt and quench of the insulator on the channel with PET-MAD, 10 runs (285 atoms): 761 to 2,322 s each on 16 vCPUs (AMD EPYC, Intel Xeon).", "r²SCAN relaxation of the stack in our DFT code, 10 runs (285 atoms): 417 to 1,262 s each on 16 vCPUs (AMD EPYC, Intel Xeon).", "melt, quench and vibrations of the glass with PET-MAD, on its energy's gradient, 6 runs (105 atoms): 5,042 to 5,521 s each on 4 vCPUs (AMD EPYC).", "r²SCAN relaxation of the glass in our DFT code, 6 runs (105 atoms): 100 to 505 s each on 16 vCPUs (AMD EPYC, Intel Xeon).", "levels of the glass in our DFT code, once with HSE06 and twice with dielectric-dependent PBE0, 6 runs (105 atoms): 187 to 273 s each on 16 vCPUs (AMD EPYC)."]}